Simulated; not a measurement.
{"material": "amorphous HfO₂", "defect": "interstitial Ru", "method": "These results are calculated by density functional theory, in the hybrid HSE06 unless a key names another functional. The film is modelled by 6 periodic cells, with no surface, which were chosen from 12 for a low energy and a wide gap. First the learned potential PET-MAD-S 1.6 quenched them from the melt at about 70 K/ps, with springs to keep hot anions from pairing. r²SCAN then aged each by keeping whichever of over 100 local disturbances lowered it, and r²SCAN+rVV10 relaxed it to zero stress. Plain r²SCAN then relaxed its atoms once more. Each site is a random hollow of a cell. The film only relaxes about the defect, and isn't melted or annealed with it, so an impurity that was there during growth may be bonded otherwise. The search can move the defect by a bond or more, and to another place at each charge. Our plane-wave PAW DFT code relaxed each charge at fixed volume and spin, first in r²SCAN (500 eV) from distorted starts and from the neighbouring charges' structures, and then in HSE06 (450 eV) from the best of those, at Γ. Spin–orbit coupling and zero-point motion are left out. Charged cells have Kumagai and Oba's correction, and vertical levels that of Gake et al., both in our own code, with the film's dielectric constants from perturbation theory in r²SCAN, at Γ in one to three of its cells.", "known_error": "In our tests, mostly on vacancies, H and main-group guests in oxides and nitrides, a site's thermodynamic level in HSE06 moved by 0.05 eV in VASP at the same structures (root mean square), by 0.2 in a cell four times as large, and by 0.2 with 60% more starts, which moved a mean of six sites by 0.1. Most hardly moved, and a few by 1 eV or more. Those starts moved HSE06's vertical levels by 0.4 eV, and formation energies in both HSE06 and r²SCAN by 0.2, apart from two sites in Si₃N₄. Where we compared them, HSE06's gaps of such cells lay from about 1.5 eV under measured ones (SiO₂ and AlN) to about 1 over (Nb₂O₅), so whether a level near an edge is in a real film's gap isn't settled.", "check_against_measurements": "In HSE06, eleven vertical levels in amorphous oxides were 0.9 eV from measured absorption, photoemission and detrapping energies (root mean square), which misses our bar of 0.6, though an absorption also has the attraction that these leave out. The error in a change was 1.2 eV, against 2.1 for predicting none. HSE06's thermodynamic levels in two silicate glasses failed against redox potentials in melts: under 80% of pairs were in order, and changes were worse than predicting none. A melt compensates each charge and these cells don't, and the errors follow the defect's charge, by about 1 eV for each unit.", "definitions": "A level is the Fermi level at which two relaxed charges are equal in energy, whatever barrier lies between them. A vertical level keeps the atoms of its first charge, and has no attraction between electron and hole. Each method's edges are its own highest filled and lowest empty levels of the same cell with nothing added. They can be tail states, and they and the film's own traps can lie on the miscoordinated atoms that a fast quench leaves. U is the level at which a charge gains an electron less that at which it loses one. It is given only at sites where every carrier is on or beside the defect, and the spin on the Ru changes in both steps with no bond between anions made or broken, so its mean needn't be the difference of the mean levels. A carrier counts as spread if under about half of it lies in a sphere of 15 atoms' volume. So small a cell can't hold a shallow, hydrogen-like state. A state with no unpaired electron is spin-restricted. Each method has its own state of each charge, which is the lowest that it found, except that one with a spread carrier has to be 0.7 eV lower to count, and one with a carrier trapped elsewhere 0.5 eV. Charges that weren't tried can be lower, as the film itself can trap further carriers. A bond is any contact within 0.45 Å of the covalent radii's sum that no third atom bridges at over 80°. Formation energies have the Fermi level at the method's own valence edge, and exchange atoms with hcp Ru. They leave out what the glass itself gained, where undoing the defect shows a gain. If the Ru held all the change, its formal valence would be the charge. An atom's spin or share is that in its Voronoi cell.", "charges_tried": ["+4", "+3", "+2", "+1", "0"], "charges_left_out_as_too_large_for_the_cell": ["+6", "+5"], "site": "6 of 6", "place_angstrom": [4.12, 3.48, 5.17], "the_host_cells_atoms_by_number_of_bonds_in_r2scan": {"Hf": {"5": 1, "6": 12, "7": 19, "8": 4}, "O": {"2": 3, "3": 42, "4": 25, "5": 2}}, "structure_before_relaxing_made_from_the_r2scan_host": {"lattice_angstrom": [[11.318, 0.218, -0.187], [0.216, 10.967, -0.018], [-0.187, -0.018, 10.689]], "positions_angstrom": {"Hf1": [10.1, 7.27, 6.88], "Hf2": [10.08, 7.34, -0.16], "Hf3": [4.22, 4.71, 1.27], "Hf4": [3.18, 8.56, 7.41], "Hf5": [4.3, 5.72, 5.97], "Hf6": [0.74, 1.91, 9.26], "Hf7": [3.31, 7.65, 10.53], "Hf8": [9.92, 6.94, 3.65], "Hf9": [4.31, 1.42, 3.61], "Hf10": [8.03, 4.73, 6.18], "Hf11": [7.99, 10.23, 10.1], "Hf12": [1.18, 5.61, 9.34], "Hf13": [7.8, 1.91, 4.42], "Hf14": [5.63, 3.45, 8.88], "Hf15": [8.94, 9.8, 5.06], "Hf16": [10.22, 3.78, 3.94], "Hf17": [-0.33, 9.79, 8.67], "Hf18": [8.78, 4.35, 9.51], "Hf19": [6.71, 10.39, 2.45], "Hf20": [6.57, 7.14, 8.35], "Hf21": [2.04, 3.28, 3.38], "Hf22": [1.45, 6.5, 2.17], "Hf23": [1.15, 5.49, 5.66], "Hf24": [7.9, 4.55, 2.11], "Hf25": [3.75, 8.6, 3.21], "Hf26": [6.62, 7.55, 4.53], "Hf27": [10.22, 2.08, 1.03], "Hf28": [1.9, 0.21, 1.03], "Hf29": [3.78, 1.9, 6.77], "Hf30": [4.54, -0.04, 9.56], "Hf31": [0.54, 1.5, 5.99], "Hf32": [6.94, 7.34, 1.05], "Hf33": [6.18, 10.42, 6.59], "Hf34": [1.08, 9.06, 5.13], "Hf35": [10.05, 9.96, 1.89], "Hf36": [8.76, 1.84, 7.6], "O37": [9.69, 5.17, 2.56], "O38": [3.11, 9.21, 5.15], "O39": [9.78, 5.43, 5.28], "O40": [1.72, 8.12, 3.36], "O41": [7.88, 0.41, 6.14], "O42": [3.01, 9.28, 1.21], "O43": [3.91, 9.16, 9.28], "O44": [-0.02, 0.03, 1.91], "O45": [1.46, 3.71, 9.03], "O46": [4.67, 6.93, 7.61], "O47": [5.22, 1.12, 5.49], "O48": [6.82, 5.11, 8.75], "O49": [8.09, 9.11, 1.48], "O50": [5.84, 8.35, 2.53], "O51": [0.67, 3.43, 5.29], "O52": [7.43, 2.56, 8.99], "O53": [6.85, 9.63, 4.55], "O54": [2.89, 4.73, 4.82], "O55": [10.83, 1.2, 7.48], "O56": [6.56, 8.44, 6.69], "O57": [8.64, 3.49, 0.59], "O58": [6.64, 10.46, 8.54], "O59": [4.18, 3.32, 2.84], "O60": [8.41, 6.46, 7.53], "O61": [6.31, 1.42, 3.07], "O62": [10.65, 7.96, 8.67], "O63": [4.65, 7.15, 4.48], "O64": [10.56, 7.67, 1.81], "O65": [8.84, 0.55, 0.82], "O66": [4.28, 10.51, 7.26], "O67": [7.81, 4.04, 4.18], "O68": [8.43, 6.07, 0.42], "O69": [6.09, 5.48, 1.71], "O70": [6.28, 10.68, 0.41], "O71": [13.85, 1.58, 2.38], "O72": [8.97, 2.56, 2.78], "O73": [8.68, 7.77, 5.19], "O74": [9.27, 3.87, 7.57], "O75": [4.69, 10.48, 3.01], "O76": [0.48, 5.53, 3.71], "O77": [0.31, 5.68, 7.47], "O78": [3.1, 5.57, 10.33], "O79": [8.67, 10.98, 3.39], "O80": [-0.68, 5.29, -0.74], "O81": [1.95, 1.55, 7.47], "O82": [4.43, 3.86, 7.11], "O83": [10.03, 2.55, 9.59], "O84": [2.17, 4.61, 1.87], "O85": [4.95, 3.51, 10.67], "O86": [4.87, 1.65, 8.45], "O87": [10.4, 9.15, 3.78], "O88": [9.76, 2.22, 5.3], "O89": [2.78, 1.97, 4.98], "O90": [3.51, 6.84, 1.9], "O91": [2.57, 6.8, 6.28], "O92": [0.65, 10.94, 4.84], "O93": [10.21, 9.42, -0.15], "O94": [1.0, 6.91, 0.3], "O95": [5.38, 7.29, 10.3], "O96": [8.98, 0.03, 8.69], "O97": [7.32, 2.83, 6.29], "O98": [11.37, 7.46, 5.24], "O99": [12.01, 2.19, 11.05], "O100": [2.2, 7.41, 8.86], "O101": [10.13, 9.39, 6.61], "O102": [0.15, 2.76, 2.81], "O103": [7.8, 8.15, 9.74], "O104": [3.03, 0.9, 10.38], "O105": [7.86, 6.76, 3.06], "O106": [1.33, 9.34, 7.2], "O107": [0.72, -0.22, 9.83], "O108": [6.39, 5.84, 5.77], "Ru109": [4.12, 3.48, 5.17]}}, "gap_in_hse06_ev": 5.61, "gap_in_r2scan_ev": 4.49, "levels": [{"charges": "+4/+3", "above_valence_edge_in_hse06_ev": 1.72, "below_conduction_edge_in_hse06_ev": 3.89, "above_valence_edge_in_r2scan_ev": 1.12}, {"charges": "+3/+2", "above_valence_edge_in_hse06_ev": 1.94, "below_conduction_edge_in_hse06_ev": 3.67, "above_valence_edge_in_r2scan_ev": 1.41}, {"charges": "+2/+1", "above_valence_edge_in_hse06_ev": 3.26, "below_conduction_edge_in_hse06_ev": 2.35, "above_valence_edge_in_r2scan_ev": 2.4}, {"charges": "+1/0", "above_valence_edge_in_hse06_ev": 3.39, "below_conduction_edge_in_hse06_ev": 2.22, "above_valence_edge_in_r2scan_ev": 2.44}], "vertical_levels": [{"from_charge": "+4", "to_charge": "+3", "above_valence_edge_in_hse06_ev": 3.01, "below_conduction_edge_in_hse06_ev": 2.6}, {"from_charge": "+3", "to_charge": "+4", "above_valence_edge_in_hse06_ev": 0.52, "below_conduction_edge_in_hse06_ev": 5.09}, {"from_charge": "+3", "to_charge": "+2", "above_valence_edge_in_hse06_ev": 3.32, "below_conduction_edge_in_hse06_ev": 2.29}, {"from_charge": "+2", "to_charge": "+3", "above_valence_edge_in_hse06_ev": 0.75, "below_conduction_edge_in_hse06_ev": 4.86}, {"from_charge": "+2", "to_charge": "+1", "above_valence_edge_in_hse06_ev": 3.68, "below_conduction_edge_in_hse06_ev": 1.93}, {"from_charge": "+1", "to_charge": "+2", "above_valence_edge_in_hse06_ev": 1.75, "below_conduction_edge_in_hse06_ev": 3.86}, {"from_charge": "+1", "to_charge": "0", "above_valence_edge_in_hse06_ev": 4.81, "below_conduction_edge_in_hse06_ev": 0.8}, {"from_charge": "0", "to_charge": "+1", "above_valence_edge_in_hse06_ev": 1.82, "below_conduction_edge_in_hse06_ev": 3.79}], "u_by_charge_in_hse06_ev": {"+3": 0.22, "+2": 1.33, "+1": 0.13}, "states_in_hse06": [{"charge": "+4", "unpaired_electrons": 2, "carriers": "on or beside the defect", "lowest_of_the_charges_tried_at_fermi_levels": "below 1.72 eV", "formation_energy_in_r2scan_ev": -3.82, "correction_included_in_hse06_ev": 2.16, "bonds_of_the_added_Ru": "O at 1.76, O at 1.96, O at 2.06, O at 2.06, O at 2.14, O at 2.25 Å", "atoms_with_most_spin": [{"atom": "Ru109", "spin": 1.29}, {"atom": "O67", "spin": 0.55, "from_the_added_atom_angstrom": 1.8, "bonds": "Ru at 1.76, Hf at 2.62 Å"}], "other_minima": [{"uncorrected_energy_over_this_in_hse06_ev": 0.23, "unpaired_electrons": 2}, {"uncorrected_energy_over_this_in_hse06_ev": 0.33, "unpaired_electrons": 2}], "unpaired_electrons_tried_in_either_method": [0, 2, 4], "starts": {"HSE06": 4, "r²SCAN": 21}, "largest_force_ev_per_angstrom": 0.033, "relaxed_positions_of_atoms_that_moved_over_0.15_angstrom": {"Hf3": [4.1, 4.59, 0.77], "Hf5": [4.41, 5.6, 6.2], "Hf6": [0.95, 1.9, 9.28], "Hf9": [4.17, 1.47, 3.6], "Hf10": [8.07, 4.86, 6.58], "Hf13": [7.31, 1.85, 4.7], "Hf14": [5.87, 3.3, 8.65], "Hf16": [10.12, 3.76, 4.18], "Hf18": [8.85, 4.2, 9.71], "Hf21": [1.62, 2.95, 2.38], "Hf27": [10.24, 1.9, 0.91], "Hf28": [1.92, -0.04, 0.93], "Hf36": [8.93, 1.84, 7.6], "O37": [9.62, 5.11, 2.69], "O38": [3.1, 9.03, 5.12], "O39": [9.6, 5.46, 5.33], "O40": [1.68, 8.19, 3.22], "O41": [7.82, 0.43, 6.28], "O42": [3.14, 9.18, 1.18], "O44": [0.03, -0.07, 1.8], "O47": [5.36, 1.2, 5.42], "O48": [6.97, 5.06, 8.58], "O51": [0.58, 3.48, 5.41], "O52": [7.64, 2.49, 9.11], "O54": [3.02, 4.83, 4.75], "O57": [8.74, 3.33, 0.89], "O58": [6.59, 10.14, 8.61], "O59": [3.78, 3.36, 2.53], "O60": [8.47, 6.67, 7.62], "O61": [6.13, 1.51, 2.99], "O63": [4.7, 6.9, 4.4], "O67": [5.45, 4.05, 4.36], "O68": [8.29, 5.9, 0.44], "O69": [5.82, 5.33, 1.79], "O71": [13.86, 1.36, 2.26], "O72": [8.06, 3.49, 3.81], "O74": [9.38, 3.9, 7.76], "O78": [3.12, 5.66, 10.06], "O79": [8.5, 11.25, 3.54], "O83": [10.2, 2.51, 9.7], "O84": [1.92, 4.61, 1.36], "O85": [5.01, 3.41, 10.37], "O86": [5.16, 1.45, 8.28], "O88": [9.69, 2.21, 5.46], "O89": [2.74, 1.82, 5.03], "O90": [3.46, 6.6, 2.03], "O91": [2.66, 6.68, 6.38], "O97": [7.26, 2.99, 6.51], "O99": [12.15, 2.27, 11.21], "O102": [-0.32, 2.54, 2.85], "O103": [7.83, 8.09, 9.93], "O104": [2.93, 0.89, 10.24], "O108": [6.48, 5.94, 5.92], "Ru109": [4.42, 5.11, 3.41]}}, {"charge": "+3", "unpaired_electrons": 1, "carriers": "on or beside the defect", "lowest_of_the_charges_tried_at_fermi_levels": "above 1.72 eV and below 1.94 eV", "formation_energy_in_r2scan_ev": -2.7, "correction_included_in_hse06_ev": 1.38, "bonds_of_the_added_Ru": "O at 1.90, O at 2.03, O at 2.14, O at 2.17, O at 2.23, O at 2.28 Å", "atoms_with_most_spin": [{"atom": "Ru109", "spin": 0.8}], "other_minima": [{"uncorrected_energy_over_this_in_hse06_ev": 0.18, "unpaired_electrons": 1}, {"uncorrected_energy_over_this_in_hse06_ev": 0.39, "unpaired_electrons": 1}, {"uncorrected_energy_over_this_in_hse06_ev": 0.66, "unpaired_electrons": 1}, {"uncorrected_energy_over_this_in_hse06_ev": 0.75, "unpaired_electrons": 1}, {"uncorrected_energy_over_this_in_hse06_ev": 0.95, "unpaired_electrons": 3}, {"uncorrected_energy_over_this_in_hse06_ev": 1.44, "unpaired_electrons": 3}], "unpaired_electrons_tried_in_either_method": [1, 3, 5], "starts": {"HSE06": 9, "r²SCAN": 35}, "largest_force_ev_per_angstrom": 0.01, "relaxed_positions_of_atoms_that_moved_over_0.15_angstrom": {"Hf3": [4.11, 4.79, 0.98], "Hf5": [4.41, 5.84, 6.42], "Hf6": [1.09, 1.92, 9.23], "Hf10": [7.89, 4.88, 6.69], "Hf13": [7.19, 1.94, 4.81], "Hf14": [5.91, 3.29, 8.94], "Hf16": [10.04, 3.64, 4.32], "Hf17": [-0.22, 9.79, 8.57], "Hf18": [8.93, 4.21, 9.66], "Hf20": [6.58, 7.68, 8.45], "Hf21": [1.6, 3.16, 2.42], "Hf23": [1.34, 5.31, 5.66], "Hf27": [10.31, 1.97, 0.88], "Hf28": [1.92, 0.07, 0.96], "Hf29": [4.05, 2.39, 6.53], "Hf31": [0.98, 1.42, 6.0], "Hf32": [7.02, 7.47, 1.09], "Hf36": [8.98, 1.83, 7.58], "O37": [9.75, 5.09, 2.86], "O39": [9.47, 5.42, 5.42], "O41": [7.76, 0.35, 6.3], "O43": [3.76, 9.28, 9.39], "O46": [4.7, 7.12, 7.92], "O47": [5.27, 0.98, 5.47], "O48": [7.13, 4.95, 8.7], "O51": [0.47, 3.35, 5.6], "O52": [7.69, 2.38, 9.15], "O54": [3.26, 4.45, 5.41], "O55": [11.09, 1.27, 7.48], "O56": [6.3, 8.3, 6.45], "O57": [8.84, 3.41, 0.87], "O58": [6.63, 9.81, 8.53], "O59": [3.73, 3.61, 2.74], "O60": [8.25, 6.79, 7.53], "O63": [4.56, 6.97, 4.42], "O64": [10.58, 7.43, 1.86], "O66": [4.32, 10.32, 7.33], "O67": [5.28, 3.11, 4.69], "O68": [8.37, 5.97, 0.51], "O69": [5.87, 5.23, 2.13], "O71": [13.91, 1.57, 2.2], "O72": [7.98, 3.49, 3.77], "O76": [1.09, 5.06, 3.61], "O78": [3.2, 5.7, 10.07], "O81": [2.33, 1.76, 7.5], "O82": [4.68, 4.11, 7.5], "O83": [10.24, 2.52, 9.61], "O84": [1.94, 4.65, 1.18], "O86": [5.1, 1.56, 8.18], "O88": [9.35, 2.11, 5.44], "O89": [2.77, 1.78, 5.0], "O95": [5.41, 7.39, 10.43], "O97": [7.16, 2.97, 6.6], "O98": [11.38, 7.2, 5.06], "O99": [12.15, 2.37, 11.18], "O100": [2.08, 7.56, 8.85], "O101": [10.31, 9.33, 6.43], "O102": [-0.32, 2.57, 2.91], "O103": [7.92, 8.12, 9.99], "O104": [2.93, 0.97, 10.2], "O106": [1.36, 9.53, 7.17], "O108": [6.32, 5.64, 5.46], "Ru109": [4.83, 4.8, 3.95]}}, {"charge": "+2", "unpaired_electrons": 2, "carriers": "on or beside the defect", "lowest_of_the_charges_tried_at_fermi_levels": "above 1.94 eV and below 3.26 eV", "formation_energy_in_r2scan_ev": -1.3, "correction_included_in_hse06_ev": 0.78, "bonds_of_the_added_Ru": "O at 1.90, O at 2.08, O at 2.20, O at 2.26 Å", "atoms_with_most_spin": [{"atom": "Ru109", "spin": 1.73}], "other_minima": [{"uncorrected_energy_over_this_in_hse06_ev": 0.13, "unpaired_electrons": 2}, {"uncorrected_energy_over_this_in_hse06_ev": 0.39, "unpaired_electrons": 2}, {"uncorrected_energy_over_this_in_hse06_ev": 0.63, "unpaired_electrons": 2}, {"uncorrected_energy_over_this_in_hse06_ev": 0.9, "unpaired_electrons": 2}, {"uncorrected_energy_over_this_in_hse06_ev": 1.47, "unpaired_electrons": 4}, {"uncorrected_energy_over_this_in_hse06_ev": 2.12, "unpaired_electrons": 2}], "unpaired_electrons_tried_in_either_method": [0, 2, 4], "starts": {"HSE06": 8, "r²SCAN": 31}, "largest_force_ev_per_angstrom": 0.026, "relaxed_positions_of_atoms_that_moved_over_0.15_angstrom": {"Hf3": [4.18, 4.8, 0.99], "Hf5": [4.35, 5.73, 6.21], "Hf6": [1.08, 1.88, 9.24], "Hf10": [7.89, 4.88, 6.72], "Hf13": [7.13, 1.97, 4.86], "Hf14": [5.95, 3.26, 8.95], "Hf15": [8.95, 9.95, 5.0], "Hf16": [9.98, 3.62, 4.31], "Hf18": [8.98, 4.19, 9.65], "Hf20": [6.53, 7.68, 8.41], "Hf21": [1.64, 3.16, 2.46], "Hf23": [1.25, 5.25, 5.75], "Hf24": [7.96, 4.73, 2.08], "Hf27": [10.33, 1.97, 0.89], "Hf29": [3.97, 2.44, 6.6], "Hf30": [4.48, -0.03, 9.42], "Hf31": [0.96, 1.39, 5.99], "Hf36": [8.96, 1.81, 7.58], "O37": [9.77, 5.09, 2.86], "O39": [9.47, 5.41, 5.41], "O41": [7.75, 0.36, 6.3], "O43": [3.67, 9.25, 9.35], "O47": [5.23, 0.97, 5.51], "O48": [7.2, 4.91, 8.75], "O51": [0.35, 3.28, 5.62], "O52": [7.73, 2.34, 9.16], "O54": [2.95, 4.24, 5.98], "O55": [11.06, 1.23, 7.47], "O56": [6.4, 8.34, 6.45], "O57": [8.87, 3.43, 0.86], "O58": [6.59, 9.82, 8.55], "O59": [3.9, 3.56, 2.7], "O60": [8.24, 6.78, 7.54], "O64": [10.64, 7.39, 1.85], "O66": [4.32, 10.26, 7.32], "O67": [5.19, 3.13, 4.87], "O72": [7.87, 3.56, 3.77], "O76": [1.17, 5.02, 3.66], "O78": [3.24, 5.68, 10.08], "O81": [2.28, 1.66, 7.52], "O82": [4.86, 4.12, 7.48], "O83": [10.27, 2.51, 9.62], "O84": [1.98, 4.64, 1.22], "O85": [5.11, 3.51, 10.67], "O86": [5.06, 1.55, 8.23], "O88": [9.26, 2.09, 5.38], "O89": [2.73, 1.78, 5.01], "O94": [1.14, 7.06, 0.26], "O95": [5.38, 7.47, 10.31], "O97": [7.19, 2.96, 6.65], "O98": [11.34, 7.22, 5.09], "O99": [12.17, 2.37, 11.21], "O101": [10.28, 9.35, 6.45], "O102": [-0.3, 2.58, 2.91], "O103": [7.92, 8.11, 9.95], "O104": [2.92, 0.94, 10.21], "O108": [6.42, 5.64, 5.39], "Ru109": [5.33, 4.66, 3.74]}}, {"charge": "+1", "unpaired_electrons": 3, "carriers": "on or beside the defect", "lowest_of_the_charges_tried_at_fermi_levels": "above 3.26 eV and below 3.39 eV", "formation_energy_in_r2scan_ev": 1.1, "correction_included_in_hse06_ev": 0.32, "bonds_of_the_added_Ru": "O at 2.12, O at 2.25, O at 2.27, O at 2.52, Hf at 2.71 Å", "atoms_with_most_spin": [{"atom": "Ru109", "spin": 2.57}, {"atom": "O67", "spin": 0.1, "from_the_added_atom_angstrom": 2.1, "bonds": "Ru at 2.12, Hf at 2.17, Hf at 2.25, Hf at 2.26 Å"}], "other_minima": [{"uncorrected_energy_over_this_in_hse06_ev": 0.1, "unpaired_electrons": 3}, {"uncorrected_energy_over_this_in_hse06_ev": 0.44, "unpaired_electrons": 3}, {"uncorrected_energy_over_this_in_hse06_ev": 0.69, "unpaired_electrons": 3}], "unpaired_electrons_tried_in_either_method": [1, 3, 5], "starts": {"HSE06": 5, "r²SCAN": 20}, "largest_force_ev_per_angstrom": 0.032, "relaxed_positions_of_atoms_that_moved_over_0.15_angstrom": {"Hf3": [4.2, 4.71, 0.94], "Hf5": [4.38, 5.74, 6.28], "Hf6": [1.1, 1.87, 9.24], "Hf9": [4.21, 1.55, 3.59], "Hf10": [7.92, 4.91, 6.76], "Hf13": [7.07, 2.07, 4.86], "Hf14": [5.99, 3.22, 8.92], "Hf15": [8.95, 9.98, 5.01], "Hf16": [10.0, 3.64, 4.3], "Hf18": [9.02, 4.19, 9.67], "Hf20": [6.57, 7.72, 8.4], "Hf21": [1.64, 3.14, 2.41], "Hf23": [1.28, 5.26, 5.75], "Hf24": [7.94, 4.73, 2.1], "Hf27": [10.32, 1.94, 0.91], "Hf28": [1.92, 0.05, 0.99], "Hf29": [4.0, 2.46, 6.55], "Hf31": [0.99, 1.42, 6.0], "Hf36": [8.98, 1.82, 7.56], "O37": [9.79, 5.12, 2.85], "O39": [9.48, 5.42, 5.43], "O41": [7.75, 0.4, 6.3], "O43": [3.63, 9.28, 9.38], "O46": [4.74, 7.1, 7.73], "O48": [7.23, 4.9, 8.79], "O51": [0.36, 3.3, 5.63], "O52": [7.76, 2.31, 9.16], "O54": [2.96, 4.25, 6.01], "O55": [11.08, 1.25, 7.48], "O56": [6.46, 8.42, 6.48], "O57": [8.86, 3.43, 0.88], "O58": [6.59, 9.86, 8.57], "O59": [3.74, 3.42, 2.56], "O60": [8.31, 6.8, 7.6], "O64": [10.64, 7.47, 1.86], "O66": [4.32, 10.25, 7.34], "O67": [5.21, 3.18, 4.77], "O72": [7.92, 3.57, 3.75], "O74": [9.42, 3.86, 7.69], "O76": [1.18, 5.0, 3.65], "O78": [3.28, 5.66, 10.08], "O81": [2.32, 1.67, 7.52], "O82": [4.85, 4.12, 7.52], "O83": [10.29, 2.5, 9.65], "O84": [1.94, 4.65, 1.17], "O85": [5.07, 3.39, 10.62], "O86": [5.11, 1.51, 8.18], "O88": [9.25, 2.13, 5.4], "O89": [2.74, 1.82, 5.0], "O94": [1.17, 7.07, 0.28], "O95": [5.4, 7.53, 10.3], "O97": [7.17, 3.01, 6.69], "O98": [11.36, 7.22, 5.08], "O99": [12.18, 2.34, 11.21], "O101": [10.27, 9.37, 6.46], "O102": [-0.32, 2.56, 2.91], "O103": [7.93, 8.13, 9.95], "O104": [2.93, 0.95, 10.23], "Ru109": [4.86, 4.99, 3.72]}}, {"charge": "0", "unpaired_electrons": 2, "carriers": "on or beside the defect", "lowest_of_the_charges_tried_at_fermi_levels": "above 3.39 eV", "formation_energy_in_r2scan_ev": 3.54, "bonds_of_the_added_Ru": "O at 2.08, O at 2.16, O at 2.51, Hf at 2.80, Hf at 2.98 Å", "atoms_with_most_spin": [{"atom": "Ru109", "spin": 1.8}], "other_minima": [{"uncorrected_energy_over_this_in_hse06_ev": 0.1, "unpaired_electrons": 2}, {"uncorrected_energy_over_this_in_hse06_ev": 0.17, "unpaired_electrons": 2}], "unpaired_electrons_tried_in_either_method": [0, 2, 4], "starts": {"HSE06": 3, "r²SCAN": 14}, "largest_force_ev_per_angstrom": 0.049, "relaxed_positions_of_atoms_that_moved_over_0.15_angstrom": {"Hf10": [8.08, 4.77, 6.32], "O67": [7.96, 4.14, 4.32], "Ru109": [5.83, 4.09, 3.96]}}]}